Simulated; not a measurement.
{"formula": "SrSiO3", "space_group": "P-1", "property": "surface energy and band edges", "of": {"face": "(0 1 1)", "termination": "O, with Sr at 0.25 Å beneath it as cut"}, "method": {"name": "r²SCAN on a slab, with HSE06 for the band edges that are marked so", "program": "dft", "known_error": "In our tests on ten faces, ionisation energies were on average 0.4 eV off in HSE06 and 0.8 in r²SCAN, and up to 1.1 and 1.7 too low (MgO), and seven faces' affinities 0.3 and 0.4 eV off on average, and up to 0.9 and 1.2; the surface energy is untested."}, "notes": ["The band edges are the crystal's own, and leave out the face's states in the gap.", "The cut breaks 17.7 Sr–O (2.47 to 2.82 Å) bonds per nm², for the two new faces together.", "The slab is bare and stoichiometric. A learned potential (PET-OMat) chose its cut and starting positions, from which r²SCAN relaxed it, with its middle held. A reconstruction may have been missed.", "The remaining notes are on the crystal's structure and ground state.", "A real form can lie above another if it is made at high pressure or temperature. DFT can also misrank two forms, as r²SCAN puts rutile above anatase, and hcp Co above bcc.", "The gap in r²SCAN is typically 20 to 30% too narrow, by our tests."], "caution": "Some of these results are doubtful; see the notes after them.", "values": {"surface_energy_J_per_m2": 0.76, "ionisation_energy_eV": 6.48, "electron_affinity_eV": 1.33, "ionisation_energy_hse06_eV": 7.28, "electron_affinity_hse06_eV": 1.08, "gap_at_face_eV": 4.36, "filled_surface_states_above_valence_top_eV": 0.64, "empty_surface_states_below_conduction_bottom_eV": 0.15, "tensile_surface_stress_averaged_over_directions_N_per_m": 0.5, "outer_atoms_move_out_from_slab_middle_A": {"O": 0.03}}, "structure": {"cell": {"a": 6.944, "b": 6.957, "c": 9.706, "alpha": 69.55, "beta": 83.26, "gamma": 75.48}, "sites": [["Sr", "2i", 0.0788, 0.4124, 0.3374], ["Sr", "2i", 0.2401, 0.2511, 0.9976], ["Sr", "2i", 0.4129, 0.7704, 0.3489], ["Si", "2i", 0.0444, 0.018, 0.7045], ["Si", "2i", 0.2692, 0.7698, 0.9787], ["Si", "2i", 0.3849, 0.6636, 0.7071], ["O", "2i", 0.032, 0.7413, 0.3943], ["O", "2i", 0.1336, 0.6035, 0.0555], ["O", "2i", 0.1364, 0.1009, 0.2611], ["O", "2i", 0.1372, 0.9938, 0.8621], ["O", "2i", 0.2342, 0.894, 0.6222], ["O", "2i", 0.2732, 0.4757, 0.7377], ["O", "2i", 0.3823, 0.8372, 0.0824], ["O", "2i", 0.4254, 0.3718, 0.4003], ["O", "2i", 0.4403, 0.6866, 0.8613]], "relaxed_in": "r²SCAN", "starting_structure": "a calculated one from the Materials Project", "slab": {"atoms": 90, "thickness_A": 18.8, "surface_cell": {"a": 6.94, "b": 9.77, "gamma": 86.4}}}, "ground_state": {"method": "r²SCAN", "program": "dft", "energy_above_hull_meV_per_atom": 16, "magnetic_order": "none"}, "notes_on_the_results": {"notes": ["The lowest of the face's empty states lies only 1.48 eV under the vacuum level, and so may reach well outside the face.", "The surface stress isn't converged with thickness: a thinner slab gives 0.3 N/m.", "The remaining notes are on the crystal's structure and ground state.", "The crystal lies 16 meV per atom above another structure of this formula, a measured one (COD 2006166) in space group C2/c."]}, "run_times": {"this_property": ["The learned potential PET-OMat, first guess at the structure, which DFT may not use (30 atoms): 12 s on 4 vCPUs (Intel Xeon).", "The learned potential PET-OMat, screening and relaxations of candidate slabs, 3 runs (at most 128 atoms): from 3.9 min (1 face) to 12 min (14 faces) on 16 vCPUs (AMD EPYC), summing to 21 min.", "r²SCAN relaxation in a fixed cell, 6 runs (cell with vacuum): from 2.1 min (90 atoms, 9 k-points, 4 steps) to 6.9 min (90 atoms, 6 k-points, 11 steps) on 16 vCPUs (AMD EPYC), summing to 21 min.", "r²SCAN single point, 12 runs: from 6 s (30 atoms, 3×3×3 k-mesh) to 57 s (90 atoms, 9 k-points, cell with vacuum) on 16 vCPUs (AMD EPYC), summing to 5.3 min.", "r²SCAN single point with band energies, 3 runs (90 atoms, 9 k-points, cell with vacuum): from 1.9 min (bands at 20 k-points) to 3.0 min (bands at 17 k-points) on 16 vCPUs (AMD EPYC), summing to 7.6 min.", "r²SCAN single point with band energies, 2 runs (30 atoms, 18 k-points, bands at 1 k-point): 16 to 17 s each on 4 vCPUs (AMD EPYC).", "HSE06 single point with band energies (30 atoms, 18 k-points, bands at 3 k-points): 87 s on 16 vCPUs (AMD EPYC).", "HSE06 single point, 3 runs (60 atoms, 4 k-points, cell with vacuum): 8.3 to 16 min each on 16 vCPUs (AMD EPYC), summing to 40 min.", "Together these used 26 vCPU-hours.", "These runs were for 3 cuts of its faces together."]}}